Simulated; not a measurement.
{"series": "dissociative adsorption, as the cover of the other sites changes (reaction: PH₂C(CH₃)₃(g) → PHC(CH₃)₃* + H*; crystal: Si; face: (001)-2×1; at the two atoms of one dimer (bare Si and bare Si))", "what_changes": "the cover of the other sites", "about": "These values are gathered from the members' own records, and the series may have further members that aren't given here. A pair of members is compared in the methods that have both. The methods disagree on it if two put it in opposite orders, each by more than any stated margin, and it's otherwise too close to tell if one is within that margin. Signs are counted likewise. A percentage is null where the mean size is within the margin. Agreement between methods doesn't show that they're right.", "quantities": [{"quantity": "the barrier from the lowest earlier minimum on the surface to the saddle, in eV", "methods_and_checks": [{"for": ["Cl", "H"], "about": "Plane-wave PAW DFT on slabs in the DFT code, with no zero-point terms. A learned potential proposed the structures, r²SCAN+rVV10 converged them, and any other method is a single point on those. This sort of step missed our check against measurements. Against 3 measured activation energies of hydrides' and HCl's sticking on Si(001) and Ge(001), with zero-point terms added and the lowest of our mechanisms for each, r²SCAN+rVV10 was off by 0.33 eV on average (98% of their mean size), and too low in each. On the same structures the error was 0.26 eV (77%) in HSE06-D3(BJ), 0.21 eV (62%) in rev-vdW-DF2, 0.19 eV (57%) in RPBE. An apparent activation energy of sticking is only a rough measure of the saddle's energy from the gas. RPBE has no dispersion term, so can put a state that dispersion binds, as it does a large adsorbed molecule, far too high. The methods' agreement is therefore also counted without it. A value “on a cluster” is a hybrid's on the slab, corrected to the named method on a cluster that is cut from it, and so isn't independent of that hybrid's."}, {"for": ["none"], "about": "Plane-wave PAW DFT on slabs in the DFT code, with no zero-point terms. A learned potential proposed the structures, r²SCAN+rVV10 converged them, and any other method is a single point on those. This sort of step missed our check against measurements. Against 3 measured activation energies of hydrides' and HCl's sticking on Si(001) and Ge(001), with zero-point terms added and the lowest of our mechanisms for each, r²SCAN+rVV10 was off by 0.33 eV on average (98% of their mean size), and too low in each. On the same structures the error was 0.26 eV (77%) in HSE06-D3(BJ), 0.21 eV (62%) in rev-vdW-DF2, 0.19 eV (57%) in RPBE. An apparent activation energy of sticking is only a rough measure of the saddle's energy from the gas. RPBE has no dispersion term, so can put a state that dispersion binds, as it does a large adsorbed molecule, far too high. The methods' agreement is therefore also counted without it."}], "members": [{"member": "Cl", "r²SCAN+rVV10": 0.89, "HSE06-D3(BJ)": 1.03, "rev-vdW-DF2": 0.9, "RPBE": 0.82, "ωB97M-V on a cluster": 1.28}, {"member": "H", "r²SCAN+rVV10": 0.59, "HSE06-D3(BJ)": 0.67, "rev-vdW-DF2": 0.56, "RPBE": 0.47, "ωB97M-V on a cluster": 0.9}, {"member": "none", "r²SCAN+rVV10": 0.8, "HSE06-D3(BJ)": 0.89, "rev-vdW-DF2": 0.75, "RPBE": 0.62}], "agreement": {"margin": 0.03, "all methods but RPBE and ωB97M-V on a cluster": {"on_each_member's_sign": {"agree": 3, "disagree": 0}, "on_each_pair's_order": {"agree": 3, "disagree": 0}}, "all methods": {"on_each_member's_sign": {"agree": 3, "disagree": 0}, "on_each_pair's_order": {"agree": 3, "disagree": 0}}, "HSE06-D3(BJ) against r²SCAN+rVV10": {"on_each_member's_sign": {"agree": 3, "disagree": 0}, "on_each_pair's_order": {"agree": 3, "disagree": 0}, "mean_difference": 0.103, "mean_absolute_difference_as_percent_of_the_mean_size": 13.6, "mean_absolute_difference_in_changes_between_members_as_percent_of_their_mean_size": 20.0}, "rev-vdW-DF2 against r²SCAN+rVV10": {"on_each_member's_sign": {"agree": 3, "disagree": 0}, "on_each_pair's_order": {"agree": 3, "disagree": 0}, "mean_difference": -0.0233, "mean_absolute_difference_as_percent_of_the_mean_size": 3.9, "mean_absolute_difference_in_changes_between_members_as_percent_of_their_mean_size": 20.0}, "RPBE against r²SCAN+rVV10": {"on_each_member's_sign": {"agree": 3, "disagree": 0}, "on_each_pair's_order": {"agree": 3, "disagree": 0}, "mean_difference": -0.123, "mean_absolute_difference_as_percent_of_the_mean_size": 16.2, "mean_absolute_difference_in_changes_between_members_as_percent_of_their_mean_size": 36.7}, "ωB97M-V on a cluster against r²SCAN+rVV10": {"on_each_member's_sign": {"agree": 2, "disagree": 0}, "on_each_pair's_order": {"agree": 1, "disagree": 0}, "mean_difference": 0.35, "mean_absolute_difference_as_percent_of_the_mean_size": 47.3, "mean_absolute_difference_in_changes_between_members_as_percent_of_their_mean_size": 26.7}}}, {"quantity": "the largest rise on the whole way from the reactants to the products, any desorption included, in eV", "methods_and_checks": [{"for": ["Cl", "H"], "about": "Plane-wave PAW DFT on slabs in the DFT code, with no zero-point terms. A learned potential proposed the structures, r²SCAN+rVV10 converged them, and any other method is a single point on those. This sort of step missed our check against measurements. Against 3 measured activation energies of hydrides' and HCl's sticking on Si(001) and Ge(001), with zero-point terms added and the lowest of our mechanisms for each, r²SCAN+rVV10 was off by 0.33 eV on average (98% of their mean size), and too low in each. On the same structures the error was 0.26 eV (77%) in HSE06-D3(BJ), 0.21 eV (62%) in rev-vdW-DF2, 0.19 eV (57%) in RPBE. An apparent activation energy of sticking is only a rough measure of the saddle's energy from the gas. RPBE has no dispersion term, so can put a state that dispersion binds, as it does a large adsorbed molecule, far too high. The methods' agreement is therefore also counted without it. A value “on a cluster” is a hybrid's on the slab, corrected to the named method on a cluster that is cut from it, and so isn't independent of that hybrid's."}, {"for": ["none"], "about": "Plane-wave PAW DFT on slabs in the DFT code, with no zero-point terms. A learned potential proposed the structures, r²SCAN+rVV10 converged them, and any other method is a single point on those. This sort of step missed our check against measurements. Against 3 measured activation energies of hydrides' and HCl's sticking on Si(001) and Ge(001), with zero-point terms added and the lowest of our mechanisms for each, r²SCAN+rVV10 was off by 0.33 eV on average (98% of their mean size), and too low in each. On the same structures the error was 0.26 eV (77%) in HSE06-D3(BJ), 0.21 eV (62%) in rev-vdW-DF2, 0.19 eV (57%) in RPBE. An apparent activation energy of sticking is only a rough measure of the saddle's energy from the gas. RPBE has no dispersion term, so can put a state that dispersion binds, as it does a large adsorbed molecule, far too high. The methods' agreement is therefore also counted without it."}], "members": [{"member": "Cl", "r²SCAN+rVV10": 0.89, "HSE06-D3(BJ)": 1.03, "rev-vdW-DF2": 0.9, "RPBE": 0.82, "ωB97M-V on a cluster": 1.28}, {"member": "H", "r²SCAN+rVV10": 0.59, "HSE06-D3(BJ)": 0.67, "rev-vdW-DF2": 0.56, "RPBE": 0.47, "ωB97M-V on a cluster": 0.9}, {"member": "none", "r²SCAN+rVV10": 0.8, "HSE06-D3(BJ)": 0.89, "rev-vdW-DF2": 0.75, "RPBE": 0.62}], "agreement": {"margin": 0.03, "all methods but RPBE and ωB97M-V on a cluster": {"on_each_member's_sign": {"agree": 3, "disagree": 0}, "on_each_pair's_order": {"agree": 3, "disagree": 0}}, "all methods": {"on_each_member's_sign": {"agree": 3, "disagree": 0}, "on_each_pair's_order": {"agree": 3, "disagree": 0}}, "HSE06-D3(BJ) against r²SCAN+rVV10": {"on_each_member's_sign": {"agree": 3, "disagree": 0}, "on_each_pair's_order": {"agree": 3, "disagree": 0}, "mean_difference": 0.103, "mean_absolute_difference_as_percent_of_the_mean_size": 13.6, "mean_absolute_difference_in_changes_between_members_as_percent_of_their_mean_size": 20.0}, "rev-vdW-DF2 against r²SCAN+rVV10": {"on_each_member's_sign": {"agree": 3, "disagree": 0}, "on_each_pair's_order": {"agree": 3, "disagree": 0}, "mean_difference": -0.0233, "mean_absolute_difference_as_percent_of_the_mean_size": 3.9, "mean_absolute_difference_in_changes_between_members_as_percent_of_their_mean_size": 20.0}, "RPBE against r²SCAN+rVV10": {"on_each_member's_sign": {"agree": 3, "disagree": 0}, "on_each_pair's_order": {"agree": 3, "disagree": 0}, "mean_difference": -0.123, "mean_absolute_difference_as_percent_of_the_mean_size": 16.2, "mean_absolute_difference_in_changes_between_members_as_percent_of_their_mean_size": 36.7}, "ωB97M-V on a cluster against r²SCAN+rVV10": {"on_each_member's_sign": {"agree": 2, "disagree": 0}, "on_each_pair's_order": {"agree": 1, "disagree": 0}, "mean_difference": 0.35, "mean_absolute_difference_as_percent_of_the_mean_size": 47.3, "mean_absolute_difference_in_changes_between_members_as_percent_of_their_mean_size": 26.7}}}, {"quantity": "the saddle's energy from the gas, in eV", "methods_and_checks": [{"for": ["Cl", "H"], "about": "Plane-wave PAW DFT on slabs in the DFT code, with no zero-point terms. A learned potential proposed the structures, r²SCAN+rVV10 converged them, and any other method is a single point on those. This sort of step missed our check against measurements. Against 3 measured activation energies of hydrides' and HCl's sticking on Si(001) and Ge(001), with zero-point terms added and the lowest of our mechanisms for each, r²SCAN+rVV10 was off by 0.33 eV on average (98% of their mean size), and too low in each. On the same structures the error was 0.26 eV (77%) in HSE06-D3(BJ), 0.21 eV (62%) in rev-vdW-DF2, 0.19 eV (57%) in RPBE. An apparent activation energy of sticking is only a rough measure of the saddle's energy from the gas. RPBE has no dispersion term, so can put a state that dispersion binds, as it does a large adsorbed molecule, far too high. The methods' agreement is therefore also counted without it. A value “on a cluster” is a hybrid's on the slab, corrected to the named method on a cluster that is cut from it, and so isn't independent of that hybrid's."}, {"for": ["none"], "about": "Plane-wave PAW DFT on slabs in the DFT code, with no zero-point terms. A learned potential proposed the structures, r²SCAN+rVV10 converged them, and any other method is a single point on those. This sort of step missed our check against measurements. Against 3 measured activation energies of hydrides' and HCl's sticking on Si(001) and Ge(001), with zero-point terms added and the lowest of our mechanisms for each, r²SCAN+rVV10 was off by 0.33 eV on average (98% of their mean size), and too low in each. On the same structures the error was 0.26 eV (77%) in HSE06-D3(BJ), 0.21 eV (62%) in rev-vdW-DF2, 0.19 eV (57%) in RPBE. An apparent activation energy of sticking is only a rough measure of the saddle's energy from the gas. RPBE has no dispersion term, so can put a state that dispersion binds, as it does a large adsorbed molecule, far too high. The methods' agreement is therefore also counted without it."}], "members": [{"member": "Cl", "r²SCAN+rVV10": -1.17, "HSE06-D3(BJ)": -1.24, "rev-vdW-DF2": -1.02, "RPBE": -0.07, "ωB97M-V on a cluster": -0.82}, {"member": "H", "r²SCAN+rVV10": -1.04, "HSE06-D3(BJ)": -1.16, "rev-vdW-DF2": -0.92, "RPBE": -0.12, "ωB97M-V on a cluster": -0.76}, {"member": "none", "r²SCAN+rVV10": -1.15, "HSE06-D3(BJ)": -1.25, "rev-vdW-DF2": -0.99, "RPBE": -0.15}], "agreement": {"margin": 0.03, "all methods but RPBE and ωB97M-V on a cluster": {"on_each_member's_sign": {"agree": 3, "disagree": 0}, "on_each_pair's_order": {"agree": 2, "disagree": 0, "too_close_to_tell": 1}}, "all methods": {"on_each_member's_sign": {"agree": 3, "disagree": 0}, "on_each_pair's_order": {"agree": 0, "disagree": 1, "too_close_to_tell": 2}}, "HSE06-D3(BJ) against r²SCAN+rVV10": {"on_each_member's_sign": {"agree": 3, "disagree": 0}, "on_each_pair's_order": {"agree": 2, "disagree": 0, "too_close_to_tell": 1}, "mean_difference": -0.0967, "mean_absolute_difference_as_percent_of_the_mean_size": 8.6, "mean_absolute_difference_in_changes_between_members_as_percent_of_their_mean_size": 38.5}, "rev-vdW-DF2 against r²SCAN+rVV10": {"on_each_member's_sign": {"agree": 3, "disagree": 0}, "on_each_pair's_order": {"agree": 2, "disagree": 0, "too_close_to_tell": 1}, "mean_difference": 0.143, "mean_absolute_difference_as_percent_of_the_mean_size": 12.8, "mean_absolute_difference_in_changes_between_members_as_percent_of_their_mean_size": 30.8}, "RPBE against r²SCAN+rVV10": {"on_each_member's_sign": {"agree": 3, "disagree": 0}, "on_each_pair's_order": {"agree": 0, "disagree": 1, "too_close_to_tell": 2}, "mean_difference": 1.01, "mean_absolute_difference_as_percent_of_the_mean_size": 89.9, "mean_absolute_difference_in_changes_between_members_as_percent_of_their_mean_size": 138.5}, "ωB97M-V on a cluster against r²SCAN+rVV10": {"on_each_member's_sign": {"agree": 2, "disagree": 0}, "on_each_pair's_order": {"agree": 1, "disagree": 0}, "mean_difference": 0.315, "mean_absolute_difference_as_percent_of_the_mean_size": 28.5, "mean_absolute_difference_in_changes_between_members_as_percent_of_their_mean_size": 53.8}}}, {"quantity": "the adsorption energy, in eV", "methods_and_checks": [{"for": ["Cl", "H"], "about": "Plane-wave PAW DFT on slabs in the DFT code, with no zero-point terms. A learned potential proposed the structures, r²SCAN+rVV10 converged them, and any other method is a single point on those. This sort of step missed our check against measurements. Against 3 measured activation energies of hydrides' and HCl's sticking on Si(001) and Ge(001), with zero-point terms added and the lowest of our mechanisms for each, r²SCAN+rVV10 was off by 0.33 eV on average (98% of their mean size), and too low in each. On the same structures the error was 0.26 eV (77%) in HSE06-D3(BJ), 0.21 eV (62%) in rev-vdW-DF2, 0.19 eV (57%) in RPBE. An apparent activation energy of sticking is only a rough measure of the saddle's energy from the gas. RPBE has no dispersion term, so can put a state that dispersion binds, as it does a large adsorbed molecule, far too high. The methods' agreement is therefore also counted without it. A value “on a cluster” is a hybrid's on the slab, corrected to the named method on a cluster that is cut from it, and so isn't independent of that hybrid's."}, {"for": ["none"], "about": "Plane-wave PAW DFT on slabs in the DFT code, with no zero-point terms. A learned potential proposed the structures, r²SCAN+rVV10 converged them, and any other method is a single point on those. This sort of step missed our check against measurements. Against 3 measured activation energies of hydrides' and HCl's sticking on Si(001) and Ge(001), with zero-point terms added and the lowest of our mechanisms for each, r²SCAN+rVV10 was off by 0.33 eV on average (98% of their mean size), and too low in each. On the same structures the error was 0.26 eV (77%) in HSE06-D3(BJ), 0.21 eV (62%) in rev-vdW-DF2, 0.19 eV (57%) in RPBE. An apparent activation energy of sticking is only a rough measure of the saddle's energy from the gas. RPBE has no dispersion term, so can put a state that dispersion binds, as it does a large adsorbed molecule, far too high. The methods' agreement is therefore also counted without it."}], "members": [{"member": "Cl", "r²SCAN+rVV10": -2.06, "HSE06-D3(BJ)": -2.27, "rev-vdW-DF2": -1.91, "RPBE": -0.9, "ωB97M-V on a cluster": -2.1}, {"member": "H", "r²SCAN+rVV10": -1.64, "HSE06-D3(BJ)": -1.83, "rev-vdW-DF2": -1.48, "RPBE": -0.59, "ωB97M-V on a cluster": -1.66}, {"member": "none", "r²SCAN+rVV10": -1.95, "HSE06-D3(BJ)": -2.14, "rev-vdW-DF2": -1.74, "RPBE": -0.77}], "agreement": {"margin": 0.03, "all methods but RPBE and ωB97M-V on a cluster": {"on_each_member's_sign": {"agree": 3, "disagree": 0}, "on_each_pair's_order": {"agree": 3, "disagree": 0}}, "all methods": {"on_each_member's_sign": {"agree": 3, "disagree": 0}, "on_each_pair's_order": {"agree": 3, "disagree": 0}}, "HSE06-D3(BJ) against r²SCAN+rVV10": {"on_each_member's_sign": {"agree": 3, "disagree": 0}, "on_each_pair's_order": {"agree": 3, "disagree": 0}, "mean_difference": -0.197, "mean_absolute_difference_as_percent_of_the_mean_size": 10.4, "mean_absolute_difference_in_changes_between_members_as_percent_of_their_mean_size": 4.8}, "rev-vdW-DF2 against r²SCAN+rVV10": {"on_each_member's_sign": {"agree": 3, "disagree": 0}, "on_each_pair's_order": {"agree": 3, "disagree": 0}, "mean_difference": 0.173, "mean_absolute_difference_as_percent_of_the_mean_size": 9.2, "mean_absolute_difference_in_changes_between_members_as_percent_of_their_mean_size": 14.3}, "RPBE against r²SCAN+rVV10": {"on_each_member's_sign": {"agree": 3, "disagree": 0}, "on_each_pair's_order": {"agree": 3, "disagree": 0}, "mean_difference": 1.13, "mean_absolute_difference_as_percent_of_the_mean_size": 60.0, "mean_absolute_difference_in_changes_between_members_as_percent_of_their_mean_size": 31.0}, "ωB97M-V on a cluster against r²SCAN+rVV10": {"on_each_member's_sign": {"agree": 2, "disagree": 0}, "on_each_pair's_order": {"agree": 1, "disagree": 0}, "mean_difference": -0.03, "mean_absolute_difference_as_percent_of_the_mean_size": 1.6, "mean_absolute_difference_in_changes_between_members_as_percent_of_their_mean_size": 4.8}}}, {"quantity": "the reaction energy, in eV", "methods_and_checks": [{"for": ["Cl", "H"], "about": "Plane-wave PAW DFT on slabs in the DFT code, with no zero-point terms. A learned potential proposed the structures, r²SCAN+rVV10 converged them, and any other method is a single point on those. This sort of step missed our check against measurements. Against 3 measured activation energies of hydrides' and HCl's sticking on Si(001) and Ge(001), with zero-point terms added and the lowest of our mechanisms for each, r²SCAN+rVV10 was off by 0.33 eV on average (98% of their mean size), and too low in each. On the same structures the error was 0.26 eV (77%) in HSE06-D3(BJ), 0.21 eV (62%) in rev-vdW-DF2, 0.19 eV (57%) in RPBE. An apparent activation energy of sticking is only a rough measure of the saddle's energy from the gas. RPBE has no dispersion term, so can put a state that dispersion binds, as it does a large adsorbed molecule, far too high. The methods' agreement is therefore also counted without it. A value “on a cluster” is a hybrid's on the slab, corrected to the named method on a cluster that is cut from it, and so isn't independent of that hybrid's."}, {"for": ["none"], "about": "Plane-wave PAW DFT on slabs in the DFT code, with no zero-point terms. A learned potential proposed the structures, r²SCAN+rVV10 converged them, and any other method is a single point on those. This sort of step missed our check against measurements. Against 3 measured activation energies of hydrides' and HCl's sticking on Si(001) and Ge(001), with zero-point terms added and the lowest of our mechanisms for each, r²SCAN+rVV10 was off by 0.33 eV on average (98% of their mean size), and too low in each. On the same structures the error was 0.26 eV (77%) in HSE06-D3(BJ), 0.21 eV (62%) in rev-vdW-DF2, 0.19 eV (57%) in RPBE. An apparent activation energy of sticking is only a rough measure of the saddle's energy from the gas. RPBE has no dispersion term, so can put a state that dispersion binds, as it does a large adsorbed molecule, far too high. The methods' agreement is therefore also counted without it."}], "members": [{"member": "Cl", "r²SCAN+rVV10": -2.61, "HSE06-D3(BJ)": -2.71, "rev-vdW-DF2": -2.39, "RPBE": -1.36}, {"member": "H", "r²SCAN+rVV10": -2.63, "HSE06-D3(BJ)": -2.73, "rev-vdW-DF2": -2.41, "RPBE": -1.5, "ωB97M-V on a cluster": -2.7}, {"member": "none", "r²SCAN+rVV10": -2.66, "HSE06-D3(BJ)": -2.76, "rev-vdW-DF2": -2.41, "RPBE": -1.41}], "agreement": {"margin": 0.03, "all methods but RPBE and ωB97M-V on a cluster": {"on_each_member's_sign": {"agree": 3, "disagree": 0}, "on_each_pair's_order": {"agree": 0, "disagree": 0, "too_close_to_tell": 3}}, "all methods": {"on_each_member's_sign": {"agree": 3, "disagree": 0}, "on_each_pair's_order": {"agree": 0, "disagree": 0, "too_close_to_tell": 3}}, "HSE06-D3(BJ) against r²SCAN+rVV10": {"on_each_member's_sign": {"agree": 3, "disagree": 0}, "on_each_pair's_order": {"agree": 1, "disagree": 0, "too_close_to_tell": 2}, "mean_difference": -0.1, "mean_absolute_difference_as_percent_of_the_mean_size": 3.8, "mean_absolute_difference_in_changes_between_members_as_percent_of_their_mean_size": 0.0}, "rev-vdW-DF2 against r²SCAN+rVV10": {"on_each_member's_sign": {"agree": 3, "disagree": 0}, "on_each_pair's_order": {"agree": 0, "disagree": 0, "too_close_to_tell": 3}, "mean_difference": 0.23, "mean_absolute_difference_as_percent_of_the_mean_size": 8.7, "mean_absolute_difference_in_changes_between_members_as_percent_of_their_mean_size": 60.0}, "RPBE against r²SCAN+rVV10": {"on_each_member's_sign": {"agree": 3, "disagree": 0}, "on_each_pair's_order": {"agree": 1, "disagree": 0, "too_close_to_tell": 2}, "mean_difference": 1.21, "mean_absolute_difference_as_percent_of_the_mean_size": 45.9, "mean_absolute_difference_in_changes_between_members_as_percent_of_their_mean_size": 240.0}}}]}